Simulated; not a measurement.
{"formula": "CaLaMn2O6", "space_group": "Pmn2_1", "property": "magnetic ground state among collinear orders", "method": {"name": "r²SCAN+U (U = 1.7 eV on Mn)", "program": "dft", "known_error": "On oxides and halides with a U in our tests, it told rightly whether a magnet has a net moment or is an antiferromagnet in 158 of 184, missed measured ordered moments by 0.3 μB on average, and gave an order to 10 of 11 that really have none. Its competing phases and elements may have used any of our builds. Put on one zero, their energies agreed within 0.13 meV per atom in nine of ten, but about one magnetic run in fifty ended in another state."}, "notes": ["The moments are spins alone, and a site's is that within a sphere whose radius is about 0.4 of its atom's shortest bond.", "The polarisation is averaged over about 0.1 eV."], "caution": "Some of these results are doubtful; see the notes after them.", "structure": {"cell": {"a": 7.64, "b": 5.427, "c": 5.423}, "sites": [["Ca", "2a", 0, 0.216, 0], ["La", "2a", 0, 0.729, 0.4889], ["Mn", "4b", 0.2495, 0.2507, 0.4926], ["O", "2a", 0, 0.2586, 0.563], ["O", "2a", 0, 0.7632, 0.9339], ["O", "4b", 0.2131, 0.4682, 0.211], ["O", "4b", 0.2188, 0.9743, 0.2678]], "relaxed_in": "r²SCAN+U (U = 1.7 eV on Mn)", "starting_structure": "a calculated one from the Alexandria database"}, "values": {"magnetic_order": "ferromagnetic", "kind_of_order_is_decided_in_this_method": true, "net_moment_μB_per_formula_unit": 7.0, "magnetisation_T": 0.73, "site_moments_μB": {"Mn": 3.12}, "spin_polarisation_at_fermi_level_percent": 100, "whole_band_gap_of_the_insulating_spin_eV": 3.44, "list_of_orders": [{"order": "parallel spins", "energy_meV_per_magnetic_atom": 0}, {"order": "spins opposed in half of the Mn–Mn pairs at 3.81 Å, 1/10 at 3.83 Å and 1/3 at 5.42 Å", "energy_meV_per_magnetic_atom": 35}, {"order": "spins opposed in all of the Mn–Mn pairs at 3.81 Å, 1/5 at 3.83 Å and 2/3 at 5.42 Å", "energy_meV_per_magnetic_atom": 47}, {"order": "spins opposed in none of the Mn–Mn pairs at 3.81 Å, 2/5 at 3.83 Å and 2/3 at 5.42 Å", "energy_meV_per_magnetic_atom": 56}, {"order": "spins opposed in all of the Mn–Mn pairs at 3.81 Å, all at 3.83 Å and none at 5.42 Å", "energy_meV_per_magnetic_atom": 316}]}, "measured": ["Measured on La0.5Ca0.5MnO3 (alloy, Pnma): ordered moment 3.08 μB (for Mn, 175 K, re-entrant ferromagnetic phase, cooled in 7 T, warmed in 3 T, neutron diffraction).", "Measured on La0.5Ca0.5MnO3 (alloy, Pnma): ordered moment 2.02 μB (100 K, devitrified CE-type antiferromagnetic phase, same for Mn3+ and Mn4+, cooled in 7 T, warmed in 3 T, neutron diffraction)."], "ground_state": {"method": "r²SCAN+U", "program": "dft", "energy_above_hull_meV_per_atom": 0}, "notes_on_the_results": {"notes": ["By their coarse meshes of k-points, the list's energies can be several meV off.", "The pairs that O bridges at over 140° are Mn–O–Mn at 3.81 Å (157°) and 3.83 Å (158 to 162°).", "This is the lowest state found from 14 collinear starts. The list's distances and energies, per Mn, are from rougher runs with fewer k-points, on the structure relaxed from parallel spins. With the two compared states relaxed and with the full k-points, the best other state of short period (spins opposed in all of the pairs at 3.81 Å, 1/5 at 3.83 Å and 2/3 at 5.42 Å) lies 33 meV per Mn higher. An order that turns over less often, as with two layers up and two down, or unevenly, as with one spin in four, lies closer to parallel spins, at +28 meV per Mn with the full k-points, but isn't counted as the best other state. The list leaves out further states, from +87 up.", "The best other state, which lay at +47 meV per Mn in the rougher runs, has relaxed into a structure that differs from the ground state's by a strain of up to 2.0% and shifts of up to 0.03 Å. A start with parallel spins that is relaxed from there reaches no clearly lower form.", "The electrons with a U may settle in several states, and this is the lowest that a search found in this cell.", "It is a half-metal, with its gap in the minority spin.", "The crystal comes out as a metal with its U, which suits insulators: a U favours moments, and an order of charges or orbitals that would open a gap can be missed."]}}